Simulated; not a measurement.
{"formula": "YCo3O6", "space_group": "C2/m", "property": "point defect", "of": {"defect": "interstitial H"}, "method": {"name": "DD-RSH-CAM supercell at one k-point, with the atoms held where r²SCAN left them after a search in PBEsol, and corrected for its size", "program": "VASP 6.6.1, with our DFT code for the band gap and the permittivities, and pydefect 0.10.1 for the correction"}, "notes": ["Charges from +1 to −3 were calculated, in a supercell of 80 atoms whose images lie 9.8 Å apart. There, at one mean-value k-point, away from Γ, VASP relaxed 20 defect structures with PBEsol, and then, with r²SCAN, the best at each charge that the defect held. A relaxation stops, often at its first step in the second functional, once it is predicted to gain under 4 meV more in the first or 8 meV in the second, and that gain is counted. One that runs out of steps may have up to 50 meV left. The size correction (after Kumagai and Oba) uses a static permittivity of 11.2 to 11.6 by axis.", "Each charge's spin was chosen at a k-point that splits degenerate levels, and in PBEsol unless another came close there, so a higher one may be the true one. Only its likeliest places were calculated, so a lower one may have been missed. Only the nearest neighbours are listed, so longer bonds may be left out. The host's Co may turn high-spin beside a defect, which wasn't sought, so lower states may have been missed.", "The remaining notes are on the crystal's structure and ground state.", "The gap in r²SCAN is typically 20 to 30% too narrow, by our tests."], "caution": "Some of these results are doubtful; see the notes after them.", "structure": {"cell": {"a": 4.881, "b": 8.448, "c": 5.452, "beta": 107.28}, "sites": [["Y", "2a", 0, 0, 0], ["Co", "2d", 0, 0.5, 0.5], ["Co", "4h", 0, 0.1682, 0.5], ["O", "4i", 0.2277, 0, 0.6907], ["O", "8j", 0.2319, 0.3345, 0.6928]], "relaxed_in": "r²SCAN", "starting_structure": "a guess, made by putting other elements into another crystal's structure, and relaxing or resizing it with learned potentials"}, "values": {"host_band_gap_eV": 6.54, "stable_charges": null, "transition_levels": [{"charges": "+1/0", "above_valence_band_eV": 3.05, "below_conduction_band_eV": 3.49}]}, "ground_state": {"method": "r²SCAN", "program": "our DFT code", "energy_above_hull_meV_per_atom": 5, "magnetic_order": "none"}, "notes_on_the_results": {"notes": ["VASP then ran DD-RSH-CAM on five of the defect's structures and on the perfect cell, with the atoms held. Those are the states that were stable in r²SCAN or might become so, and the hybrid hasn't tested any other charge. The valence-band top is the perfect cell's highest level, moved by r²SCAN's step from its k-point to the true top, and the gap of 6.5 eV is DD-RSH-CAM's by our DFT code. DD-RSH-CAM's share of exact exchange falls from 100% at short range to 17% at long range, which is the inverse of the crystal's electronic permittivity, and is half way between at 0.3 Å. Where a band edge is made of d levels whose shell isn't full, DD-RSH-CAM's gap can be far too wide: by 1 to 3 eV in the monoxides from MnO to NiO (Liu et al., 2020, J. Phys.: Condens. Matter 32, 015502). In our tests it is 0.7 eV too wide in TiO₂, whose shell is empty, and in LiCoO₂, whose cobalt has no moment, it is 6.5 eV where HSE06 gives 4.2.", "The study in r²SCAN has these doubts. The closed shell at a charge of −1 came out unstable beside a stable open one, from whose structure it wasn't started. So a lower form or spin of it may have been missed, and its energy and levels aren't settled. A charge more negative than −1 would be unusual for this defect, and isn't counted. Its last electrons may be trapped on the host's atoms beside it. Whether a charge more negative than −1 is stable isn't known, since that turns on an energy that this method can't give. The hybrid ran only on its structures, so a level beside a charge of −1 and −2 isn't settled here either.", "As the Fermi level rises through the gap, the defect's charge seems to go from +1 to 0, then −2. (+1/0) lies 3.05 eV above the valence-band top and 3.49 eV below the conduction-band bottom. (0/−2) isn't settled, and came out 4.02 eV above the valence-band top and 2.52 eV below the conduction-band bottom. It takes more than one electron at once (negative U), and there the charge −1 lies 3.32 eV higher.", "Counting from the valence-band top, the study from r²SCAN's energies, in HSE06's gap of 4.2 eV, has (+1/0) at 2.48 eV; (0/−2) at 3.38 eV. That puts (+1/0) 1.69 eV and (0/−2) 0.79 eV below HSE06's conduction-band bottom. Not all of that study's levels are settled.", "At a charge of +1, it has 1 O at 0.98 Å. At a charge of 0, with one unpaired electron and 88% of the atoms' spin on one Co, it has 1 O at 0.98 Å. At a charge of −2, with three unpaired electrons and 88% of the atoms' spin on three Co, it has 1 O at 0.97 Å, and one O atom has moved 1.1 Å off its site.", "At a charge of −3, DD-RSH-CAM leaves a force of 1.5 eV/Å, net of any in the perfect cell, on an atom of a localised state that misses being stable by 0.35 eV, so that state might gain up to some tenths of an eV by relaxing."], "on_the_method": {"known_error": "This sort of defect wasn't checked systematically, but donors' levels deeper than 0.1 eV were 0.4 eV from measured ones on average, and anion vacancies' 0.2 eV."}}, "run_times": {"this_property": ["Our DFT code, r²SCAN DFPT permittivity and Born charges with their ground state (10 atoms, 180 k-points, further k-points of its own for the field's response): 26 s on 16 vCPUs (Intel Xeon).", "Our DFT code, RPA@r²SCAN dielectric matrix at one q-point with its ground state (10 atoms, 5 k-points, 963 empty bands, 150 eV screening cutoff): 13 s on 16 vCPUs (Intel Xeon).", "Our DFT code, DD-RSH-CAM single point (10 atoms, 100 k-points): 37 s on 16 vCPUs (Intel Xeon).", "Our DFT code, DD-RSH-CAM's screened stand-in single point with band energies (10 atoms, 100 k-points, bands at 9 k-points): 89 s on 16 vCPUs (Intel Xeon).", "Our DFT code, r²SCAN single point (10 atoms, 100 k-points): 6 s on 4 vCPUs (Intel Xeon).", "Our DFT code, HSE06 single point with band energies (10 atoms, 100 k-points, bands at 9 k-points): 79 s on 16 vCPUs (Intel Xeon).", "Our DFT code, r²SCAN single point with band energies (10 atoms, 180 k-points, bands at 4 k-points): 9 s on 4 vCPUs (Intel Xeon).", "Our DFT code, r²SCAN DFPT Γ-point phonons, permittivity and Born charges with their ground state (10 atoms, 180 k-points, further k-points of its own for the field's response): 33 s on 16 vCPUs (Intel Xeon).", "pydefect, finite-size charge corrections, 27 runs: 1 to 3 s each on 4 vCPUs (AMD EPYC), summing to 58 s.", "Its runs, timed or not, include those on the perfect crystal, and the semilocal search for the defect's structures."]}}